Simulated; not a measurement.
{"formula": "CaAg2Au9", "space_group": "R-3m", "property": "plasma frequency and Fermi velocity", "method": {"name": "r²SCAN", "program": "The DFT code and BoltzTraP2 26.3.1", "known_error": "In our tests on 28 metals, its plasma frequencies missed the measured ones by 13% in the median and were mostly too high, most of all in the magnets Fe and FeSn, at 1.7 and 2.6 times the measured."}, "notes": ["BoltzTraP2 interpolated the bands from 663 irreducible k-points. The sums over the Fermi surface are at 300 K, without spin–orbit coupling. The plasma frequency is Drude's, unscreened. All electrons are taken to have one mean free path λ, which isn't calculated. Correlations that make electrons heavier are left out."], "values": {"plasma_frequency_eV": 5.76, "rms_fermi_velocity_1e5_m_per_s": 9.68, "resistivity_times_mean_free_path_1e-16_ohm_m2": 14.9, "lowest_plasma_frequency_eV": 5.3, "highest_plasma_frequency_eV": 6.6, "resistivity_times_mean_free_path_along_best_axis_1e-16_ohm_m2": 11.5, "resistivity_times_mean_free_path_along_worst_axis_1e-16_ohm_m2": 17.5}, "structure": {"cell": {"a": 5.506, "c": 27.132}, "sites": [["Ca", "3a", 0, 0, 0], ["Ag", "6c", 0, 0, 0.152], ["Au", "3b", 0, 0, 0.5], ["Au", "6c", 0, 0, 0.3335], ["Au", "18h", 0.1646, 0.8354, 0.2476]], "relaxed_in": "r²SCAN", "starting_structure": "a calculated one from the Alexandria database"}, "ground_state": {"method": "r²SCAN", "program": "dft", "energy_above_hull_meV_per_atom": 52, "magnetic_order": "none"}, "notes_on_the_results": {"notes": ["The plasma frequency is 5.30 eV in the ab plane and 6.60 along c, with a root mean square of 5.76. On their own k-mesh, these sums have 0.27 states per eV and atom at the Fermi level.", "The resistivity times λ is 17.5 × 10⁻¹⁶ Ω m² in the ab plane and 11.5 along c, with a harmonic mean of 14.9."]}, "run_times": {"this_property": ["r²SCAN single point with band energies (12 atoms, 196 k-points, bands at 42 k-points): 29 s on 4 vCPUs (AMD EPYC).", "r²SCAN single point with band energies, 6 runs (12 atoms, 196 k-points): from 10 s (bands at 98 k-points) to 33 s (bands at 663 k-points) on 16 vCPUs, summing to 2.7 min.", "BoltzTraP2, band interpolation and Boltzmann transport, 4 runs (12 atoms, 5 bands): from 14 s (42 irreducible k-points) to 21 s (98 irreducible k-points) on 4 vCPUs (AMD EPYC), summing to 69 s.", "Together these used 50 vCPU-minutes."]}}